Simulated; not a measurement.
{"formula": "DyCu3Fe4O12", "space_group": "Im-3", "property": "Bader charges", "method": {"name": "r²SCAN+U (U = 3 eV on Cu and 2.5 eV on Fe), with Bader's analysis of the density", "program": "our DFT code", "known_error": "In our tests on ten compounds of lanthanides with 4f in the core, our DFT code's charge on the lanthanide was 0.03 to 0.08 e higher than VASP's, and no other element's differed by more."}, "notes": ["A Bader charge is not an oxidation state: in a salt it's usually smaller, and in an alloy it also counts how the atoms share the space.", "Our own script averages the atoms' charges, and gives any maximum of the density on a bond between two like atoms of a non-metal or metalloid to those atoms.", "The remaining notes are on the crystal's structure and ground state.", "The measured crystal that matches it was made under high pressure, and may be only metastable at normal pressure.", "Dy is calculated as trivalent, with its 4f electrons held in the core, so their moment and levels are left out. Its PAW file is pslibrary's, regenerated with an added f projector that was set by agreement with VASP.", "In our tests on oxides, the gap in r²SCAN with a U missed measured ones by 0.5 eV on average, and was about as often too wide as too narrow.", "r²SCAN+U can choose the wrong magnetic order, or give one to a crystal that really has none."], "structure": {"cell": {"a": 7.364}, "sites": [["Dy", "2a", 0, 0, 0], ["Cu", "6b", 0, 0.5, 0.5], ["Fe", "8c", 0.25, 0.25, 0.25], ["O", "24g", 0, 0.1651, 0.3073]], "relaxed_in": "r²SCAN+U (U = 3 eV on Cu and 2.5 eV on Fe)", "starting_structure": "a measured one from the Crystallography Open Database"}, "values": {"mean_charges_e": {"Dy": 2.22, "Cu": 1.27, "Fe": 1.93, "O": -1.15}, "mean_basin_volumes_Å3": {"Dy": 12.8, "Cu": 9.1, "Fe": 7.2, "O": 10.9}}, "ground_state": {"method": "r²SCAN+U", "program": "our DFT code", "energy_above_hull_meV_per_atom": 46, "magnetic_order_without_4f_moments": "antiferromagnetic"}, "run_times": {"this_property": ["Our DFT code, r²SCAN+U single point with Bader charges (40 atoms, 5×5×5 k-mesh, spin-polarised): 29 s on 16 vCPUs (AMD EPYC)."]}}